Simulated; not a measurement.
{"formula": "La3B4", "space_group": "Immm", "property": "relaxed structure and formation energy", "method": {"name": "r²SCAN", "program": "dft", "known_error": "On layered and molecular crystals in our tests, it missed measured formation enthalpies by 0.09 eV per atom on average, and without dispersion forces made volumes 4% too large. Its competing phases and elements may have used any of our builds. Put on one zero, their energies agreed within 0.13 meV per atom in nine of ten, but about one magnetic run in fifty ended in another state."}, "notes": ["The hull is built from a list of measured and predicted phases of these elements, in the same method. Most of those were relaxed by a learned potential and then loosely by DFT, which in a few left the potential's cell as it was.", "The states at the Fermi level are averaged over about 0.1 eV.", "A label such as La1 counts that element's sites, in the structure's order.", "Our list of phases has no other structure of this formula, so none was compared."], "caution": "Some of these results are doubtful; see the notes after them.", "structure": {"cell": {"a": 3.179, "b": 3.896, "c": 22.251}, "sites": [["La", "2a", 0, 0, 0], ["La", "4j", 0.5, 0, 0.1659], ["B", "4i", 0, 0, 0.4224], ["B", "4j", 0.5, 0, 0.4042]], "relaxed_in": "r²SCAN", "before_relaxation": {"source": "a guess, made by putting other elements into a known structure and scaling its cell", "space_group": "Immm", "cell": {"a": 3.677, "b": 3.862, "c": 16.471}, "sites": [["La", "2a", 0, 0, 0], ["La", "4j", 0.5, 0, 0.1845], ["B", "4i", 0, 0, 0.4348], ["B", "4j", 0.5, 0, 0.3604]]}}, "values": {"formation_energy_eV_per_atom": -0.387, "energy_above_hull_meV_per_atom": 58, "cohesive_energy_eV_per_atom": 5.61, "band_gap_eV": 0.0, "states_at_fermi_level_per_eV_per_atom": 0.53, "unenhanced_sommerfeld_coefficient_mJ_per_K2_per_mol_of_atoms": 1.26, "density_g_per_cm3": 5.54, "volume_Å3_per_atom": 19.69, "magnetic_order": "ferrimagnetic", "kind_of_order_is_decided_in_this_method": true, "net_moment_μB_per_formula_unit": 0.03, "dimensions_of_bonding": 2, "is_polar": false, "nearest_neighbours_Å": {"B–B": 1.64, "La–B": 2.77}, "neighbours": {"La1": "12 B (4 at 2.89 and 8 at 3.05 Å) and 8 La (2 at 3.18, 2 at 3.90 and 4 at 4.02 Å)", "La2": "6 B (2 at 2.77 and 4 at 2.96 Å) and 6 La (2 at 3.18, 2 at 3.90 and 2 at 4.02 Å)", "B1": "2 B at 1.64 Å (151° apart) and 6 La (2 at 2.77 and 4 at 3.05 Å)", "B2": "2 B at 1.64 Å (151° apart) and 6 La (2 at 2.89 and 4 at 2.96 Å)"}, "lowest_mixture_of_other_formulas": [{"formula": "LaB4", "space_group": "P4/mbm", "share_of_atoms": 0.714, "formation_energy_eV_per_atom": -0.623, "structure_is_from": "the Materials Project"}, {"formula": "La", "share_of_atoms": 0.286}], "energy_above_that_mixture_meV_per_atom": 58}, "notes_on_the_results": {"notes": ["DFT reaches this structure both by itself and after a learned potential has taken the relaxation's first steps. No distortion of lower symmetry was looked for, except any that an order of spins or orbitals brings, so the crystal may be unstable against one.", "The crystal's relaxation moved far from the starting structure.", "The strongest bonds, judged by their lengths, form layers, and the shortest contact between those is La–La at 4.51 Å.", "The formation energy is relative to double hcp La and α-rhombohedral B.", "DFT often gives a metal weak moments that the real one lacks, so this one's may not be real."]}, "run_times": {"relaxation_and_ground_state": ["The learned potential PET-MAD, first guess at the structure, which DFT may not use (7 atoms): 12 s on 4 vCPUs (AMD EPYC).", "r²SCAN single point, 12 runs (7 atoms): from 5 s (288 k-points, light settings) to 35 s (392 k-points, spin-polarised, light settings) on 4 vCPUs (AMD EPYC), summing to 4.2 min.", "r²SCAN single point, 5 runs (spin-polarised): from 10 s (14 atoms, 162 k-points, light settings) to 28 s (7 atoms, 800 k-points) on 16 vCPUs (AMD EPYC), summing to 97 s.", "r²SCAN relaxation, 6 runs (7 atoms): from 9 s (288 k-points, 4 steps) to 66 s (800 k-points, spin-polarised, 5 steps) on 16 vCPUs (AMD EPYC), summing to 2.9 min.", "r²SCAN relaxation, 2 runs (7 atoms): 9 s (120 k-points, 3 steps) and 23 s (144 k-points, 13 steps) on 4 vCPUs (AMD EPYC).", "r²SCAN single point with band energies (7 atoms, 800 k-points, bands at 370 k-points, spin-polarised): 39 s on 16 vCPUs (AMD EPYC).", "Together these used 1.7 vCPU-hours."]}}